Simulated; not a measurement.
{"formula": "Ca2NiIr3Sn4", "space_group": "P-4m2", "property": "relaxed structure and formation energy", "method": {"name": "r²SCAN", "program": "our DFT code", "known_error": "On magnetic metals in our tests, it missed measured formation enthalpies by 0.08 eV per atom and volumes by 2% on average. Its competing phases and elements may have used any of our builds. Put on one zero, their energies agreed within 0.13 meV per atom in nine of ten, but about one magnetic run in fifty ended in another state."}, "notes": ["A learned potential took the relaxation's first steps, and DFT finished it. No distortion of lower symmetry was looked for, except any that an order of spins or orbitals brings, so the crystal may be unstable against one.", "The values with spin–orbit coupling rest on a further run, with no atom moved and the spins started along c. All the others leave it out. In our tests on six compounds, our DFT code and VASP differed by 0.01 eV per atom on average in the coupling's effect on the formation energy.", "The hull is built from a list of measured and predicted phases of these elements, in the same method. Most of those were relaxed by a learned potential and then loosely by DFT, which in a few left the potential's cell as it was.", "In our tests the cohesive energies of 22 transition metals missed by 0.4 eV per atom on average, and a compound carries its elements' errors in proportion.", "The states at the Fermi level are averaged over about 0.1 eV.", "A label such as Ir1 counts that element's sites, in the structure's order.", "The formation energy is relative to fcc Ca, ferromagnetic fcc Ni, fcc Ir and grey Sn.", "Our list of phases has no other structure of this formula, so none was compared.", "r²SCAN puts grey tin, the reference for Sn, about 0.1 eV per atom too far below white tin, the metal (against the real difference in Mehl et al., arXiv:2010.07168). So a metal's formation energy can be about 0.1 eV too high for each Sn atom, as our fit to measured intermetallics also finds, with a wide scatter. That changes its energy above the hull only where elemental Sn is a competing phase."], "caution": "Some of these results are doubtful; see the notes after them.", "structure": {"cell": {"a": 4.412, "c": 10.904}, "sites": [["Ca", "2g", 0, 0.5, 0.2429], ["Ni", "1a", 0, 0, 0], ["Ir", "1b", 0.5, 0.5, 0], ["Ir", "2g", 0, 0.5, 0.6354], ["Sn", "1c", 0.5, 0.5, 0.5], ["Sn", "1d", 0, 0, 0.5], ["Sn", "2g", 0, 0.5, 0.8743]], "relaxed_in": "r²SCAN", "before_relaxation": {"source": "a calculated one from the Alexandria database", "space_group": "P-4m2", "cell": {"a": 4.483, "c": 10.877}, "sites": [["Ca", "2g", 0, 0.5, 0.2421], ["Ni", "1a", 0, 0, 0], ["Ir", "1b", 0.5, 0.5, 0], ["Ir", "2g", 0, 0.5, 0.6345], ["Sn", "1c", 0.5, 0.5, 0.5], ["Sn", "1d", 0, 0, 0.5], ["Sn", "2g", 0, 0.5, 0.8756]]}}, "values": {"formation_energy_eV_per_atom": -0.454, "energy_above_hull_meV_per_atom": 65, "cohesive_energy_eV_per_atom": 4.78, "band_gap_eV": 0.0, "states_at_fermi_level_per_eV_per_atom": 0.58, "unenhanced_sommerfeld_coefficient_mJ_per_K2_per_mol_of_atoms": 1.36, "density_g_per_cm3": 9.31, "volume_Å3_per_atom": 21.23, "magnetic_order": "ferromagnetic", "kind_of_order_is_decided_in_this_method": false, "net_moment_μB_per_formula_unit": 0.48, "formation_energy_with_spin_orbit_eV_per_atom": -0.441, "band_gap_with_spin_orbit_eV": 0.0, "dimensions_of_bonding": 3, "is_polar": false, "nearest_neighbours_Å": {"Ir–Sn": 2.6, "Ni–Sn": 2.6, "Ca–Sn": 3.37}, "neighbours": {"Ca": "8 Sn (4 at 3.37 and 4 at 3.57 Å), 6 Ir (4 at 3.39 and 2 at 3.45 Å) and 2 Ni at 3.45 Å [1 more Sn at 4.02 Å]", "Ni": "4 Sn at 2.60 Å, 4 Ir at 3.12 Å and 4 Ca at 3.45 Å", "Ir1": "4 Sn at 2.60 Å, 4 Ni at 3.12 Å and 4 Ca at 3.45 Å", "Ir2": "5 Sn (1 at 2.60 and 4 at 2.65 Å) and 4 Ca at 3.39 Å", "Sn1 and Sn2": "4 Ir at 2.65 Å, 4 Sn at 3.12 Å and 4 Ca at 3.57 Å [distorted cuboctahedron]", "Sn3": "2 Ni at 2.60 Å, 3 Ir at 2.60 Å and 4 Ca at 3.37 Å [1 more Ca at 4.02 Å]"}, "lowest_mixture_of_other_formulas": [{"formula": "CaIrSn2", "space_group": "Cmcm", "share_of_atoms": 0.507, "formation_energy_eV_per_atom": -0.629, "structure_is_from": "the Materials Project"}, {"formula": "CaIr2", "space_group": "P6_3/mmc", "share_of_atoms": 0.18, "formation_energy_eV_per_atom": -0.545, "structure_is_by_analogy": true}, {"formula": "Ni3Sn2", "space_group": "Pnma", "share_of_atoms": 0.167, "formation_energy_eV_per_atom": -0.215, "structure_is_from": "the Materials Project"}, {"formula": "CaIr4Sn6", "space_group": "I-42m", "share_of_atoms": 0.147, "formation_energy_eV_per_atom": -0.454, "structure_is_from": "OQMD"}], "energy_above_that_mixture_meV_per_atom": 65}, "notes_on_the_results": {"notes": ["The magnetic order is undecided, since the lowest states are too close to rank with confidence. DFT often gives a metal weak moments that the real one lacks, so this one's may not be real.", "Its states at the Fermi level have no value with spin–orbit coupling, since the ground state and the further runs with it and without it don't all have the same net moment, which may or may not be the coupling's doing."]}, "run_times": {"relaxation_and_ground_state": ["The learned potential PET-OMat, first guess at the structure, which DFT may not use (10 atoms): 6 s on 4 vCPUs (AMD EPYC).", "Our DFT code, r²SCAN single point, 8 runs: from 16 s (10 atoms, 144 k-points, light settings) to 63 s (20 atoms, 72 k-points, spin-polarised, light settings) on 4 vCPUs (AMD EPYC), summing to 5.2 min.", "Our DFT code, r²SCAN single point, 4 runs (spin-polarised): from 19 s (10 atoms, 512 k-points) to 72 s (40 atoms, 50 k-points, light settings) on 16 vCPUs (AMD EPYC), summing to 3.1 min.", "Our DFT code, r²SCAN relaxation, 2 runs (10 atoms, spin-polarised, 5 steps): 20 s (196 k-points) and 30 s (384 k-points) on 16 vCPUs (AMD EPYC).", "Our DFT code, r²SCAN single point (20 atoms, 72 k-points, spin-polarised, light settings): 74 s on 16 vCPUs (AMD EPYC).", "Our DFT code, r²SCAN single point with band energies (10 atoms, 512 k-points, bands at 121 k-points, spin-polarised): 43 s on 16 vCPUs (AMD EPYC).", "Our DFT code, r²SCAN single point with density of states (10 atoms, 147 k-points, 1,176-point k-mesh for the density of states, spin-polarised): 41 s on 16 vCPUs (AMD EPYC).", "Our DFT code, r²SCAN+SOC single point with density of states (10 atoms, 147 k-points, 1,176-point k-mesh for the density of states): 84 s on 16 vCPUs (AMD EPYC).", "Together these used 2.5 vCPU-hours."]}}